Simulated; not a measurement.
{"material": "amorphous SiO₂/largely crystalline HfO₂ with an oxide layer of 50% La and 50% Na, at 10.9×10¹⁴ cations/cm²", "family": "thinner and thicker dipole layers between amorphous silica and largely crystalline hafnia", "design": {"dopant": "Na", "codopant": "La", "share": 50, "cations": 12}, "added_cations_1e14_per_cm2": {"La": 5.44, "Na": 5.44}, "method": "Learned potentials made this structure. NEP89 quenched the two films, and PET-MAD relaxed them, and then, with every mass set to 25 u, melted the middle of the stack at 5000 K, held it at 3200 K for 4.5 ps, cooled it to 1400 K in 9 ps and then to 100 K, and relaxed it. r²SCAN at 500 eV (PAW, Γ point, dipole correction) then relaxed it for up to 12 steps, towards 0.12 eV/Å. Atoms tagged 0 stayed where the potentials put them, and those tagged 2 moved as one body. The undoped stacks' and crystalline oxides' values were calculated beforehand in the DFT code, with the same PAW files. A threshold shift is the vacuum step of a blank, which is the same stack with a layer of HfO₂, less this stack's. The blank's layer has as many cations as this one. What HSE06 adds to the blank is taken from a blank with eight. No cell was tested for whether bonds still join the silica to the hafnia.", "check_against_measurements": "At this dose the method failed its check. With La, Al and Y, mean shifts from the blank were 0.37 V off, where predicting no shift gives 0.29, though the three came out in the measured order. From the stack with no layer, which wasn't the check's zero, they were 0.20 V off. The measured values were interpolated or scaled from other doses, and the other elements and quantities are unchecked at this one. Measured with La alone, in other stacks: −55 mV for each 10¹⁴/cm² (Suarez-Segovia et al., IEEE Electron Device Letters), and −0.35 V from a cap of unknown dose (Sato et al., VLSI Symposium 2008). No measured shift was compared for Na.", "limits": "There is no silicon channel, gate metal or fixed charge, and the layer was put at the interface by hand. The potentials have no explicit long-range electrostatics. PET-MAD's energies favour large dipoles more than r²SCAN's do, so it probably exaggerates differences between layers. The slab's free faces can set its gap. The melt's height is fixed by an assumed volume for each oxide, which the added thickness mostly repeats.", "note": "This is one small glass. Its step scatters from glass to glass by 0.6 to 1.2 V, depending on the layer, so only the mean of many is a prediction. A state's shares are as the DFT code divides it among the atoms, and another division would give other shares.", "zero_of_the_shifts": "The blank only adds HfO₂ to HfO₂, which should shift nothing, yet its vacuum step lies 0.41 ± 0.05 V from that of the stack with no layer, for an unknown cause. So the zero of these shifts is unsure by about that much, and those from the blank were mostly more negative than the measured ones.", "threshold_shift_of_all_cells_V": {"mean": -1.613, "standard_error": 0.081, "cells": 126, "mean_from_the_stack_with_no_layer": -1.198}, "r2SCAN": {"vacuum_step_hafnia_less_silica_eV": -0.176, "slab_gap_eV": 4.084, "highest_filled_state_shares": {"Si": 0.0, "O": 0.92, "Hf": 0.04, "Na": 0.01, "La": 0.03}, "lowest_empty_state_shares": {"Si": 0.12, "O": 0.56, "Hf": 0.02, "Na": 0.17, "La": 0.12}, "threshold_shift_V": -1.437, "largest_force_left_eV_per_angstrom": 0.249, "dopants": {"La": {"effective_coordination_number": 5.21, "oxygen_bond_angstrom": 2.426, "share_of_its_oxygens_on_Si": 0.65, "share_of_its_oxygens_on_Hf": 0.35}, "Na": {"effective_coordination_number": 3.59, "oxygen_bond_angstrom": 2.37, "share_of_its_oxygens_on_Si": 0.7, "share_of_its_oxygens_on_Hf": 0.3}}, "Si_O_Si_bridges": 40, "oxygens_on_one_Si": 16, "O_O_bonds": 0}, "structure_from_the_learned_potentials": {"cell_angstrom": [10.5, 10.5, 30.0], "elements": "Si O Si O O Si Si O Si O O O O Si O Si O O O O Si O Si O O Si Si Si O O O O Si O O Si O O O Si O O O Si O Si O O O O O O O Si Si O O O O O O O Si Si Si O Si O O Si O O Hf Hf Hf Hf Hf O O O Hf Hf O Hf Hf O O O O O O Hf O O O O O O Hf Hf O Hf O O O O O O Hf O O O Hf O Hf O Hf Hf O O O O O Hf O Hf O O O O O Hf Hf O Hf Hf O O O O O O O O Na O O O O La O O La O La O Na O O Na O Na Na La O Na La La", "tags": "111100101001000000000101111000010101001010100010101100110001111111110011222122222111221121121212111112121112121222121121221212121221122121112122111111111111111111111111", "positions_angstrom": [[7.796, 5.093, 9.021], [6.046, 5.953, 12.229], [8.532, 0.56, 12.031], [4.935, 8.708, 14.274], [0.617, 8.298, 5.833], [5.634, 7.336, 8.514], [6.424, 4.437, 11.754], [6.863, 6.361, 8.963], [0.967, 7.149, 14.14], [8.092, 10.269, 7.909], [0.619, 5.64, 5.969], [5.076, 8.031, 9.893], [3.835, 1.949, 5.343], [0.667, 4.243, 6.799], [4.625, 6.351, 7.688], [8.202, 0.136, 6.315], [4.425, 3.103, 7.584], [7.179, 9.641, 5.503], [0.771, 4.534, 8.397], [8.822, 2.155, 8.544], [4.677, 1.736, 8.423], [7.594, 4.424, 10.51], [8.435, 2.931, 7.177], [2.577, 8.942, 9.657], [6.759, 3.588, 13.077], [2.242, 5.282, 11.137], [3.737, 2.854, 11.033], [1.352, 7.004, 6.429], [7.817, 1.752, 6.192], [5.42, 7.312, 5.341], [9.778, 3.491, 6.477], [9.351, 1.89, 12.389], [3.579, 0.453, 5.986], [4.054, 2.915, 18.543], [2.006, 3.444, 6.366], [3.535, 7.999, 10.509], [9.753, 10.49, 5.835], [1.272, 7.04, 8.062], [3.17, 6.44, 10.473], [5.799, 8.831, 5.908], [3.779, 8.541, 12.032], [2.869, 7.014, 5.88], [3.403, 2.189, 12.443], [7.788, 0.97, 8.958], [6.238, 1.427, 8.747], [0.658, 9.84, 6.331], [9.253, 5.84, 8.878], [2.009, 0.063, 5.776], [0.037, 8.529, 10.177], [0.725, 9.852, 7.94], [8.102, 0.477, 10.436], [0.359, 8.027, 15.368], [3.978, 0.544, 7.564], [3.627, 3.347, 6.189], [3.432, 8.66, 13.682], [1.063, 0.491, 10.402], [5.976, 8.555, 7.501], [4.214, 4.76, 5.59], [7.401, 4.099, 7.7], [2.413, 5.099, 12.681], [0.608, 7.731, 12.647], [3.942, 1.76, 9.852], [9.951, 8.4, 11.709], [0.365, 5.991, 9.011], [3.349, 2.854, 17.004], [2.501, 3.804, 10.454], [1.09, 9.66, 9.541], [2.646, 7.301, 14.187], [4.566, 9.791, 5.425], [4.319, 6.324, 6.085], [9.72, 9.906, 12.293], [0.738, 5.766, 10.583], [6.98, 4.483, 23.127], [9.568, 2.73, 24.225], [4.317, 9.732, 24.218], [2.72, 4.557, 19.303], [9.57, 9.73, 24.223], [8.421, 0.984, 24.651], [5.571, 6.231, 22.642], [2.85, 6.232, 22.838], [1.734, 4.483, 23.129], [5.427, 6.195, 20.459], [6.742, 4.442, 20.998], [0.093, 2.707, 20.556], [9.567, 6.229, 24.225], [5.612, 4.486, 24.602], [1.463, 8.007, 20.906], [1.476, 4.547, 20.994], [0.361, 7.985, 24.591], [0.382, 1.204, 15.049], [4.247, 1.12, 20.607], [1.734, 7.984, 23.122], [4.236, 7.965, 20.705], [8.42, 4.483, 24.653], [4.216, 4.439, 20.665], [0.36, 4.478, 24.599], [6.726, 7.946, 20.827], [1.482, 0.925, 20.977], [2.764, 8.0, 19.228], [2.722, 0.964, 19.293], [2.659, 8.084, 17.183], [6.983, 7.978, 23.123], [6.848, 2.72, 18.973], [2.847, 2.735, 22.842], [6.733, 1.043, 21.02], [2.6, 1.378, 17.17], [9.356, 6.494, 18.757], [0.322, 2.725, 22.643], [5.469, 2.815, 20.478], [8.102, 6.229, 22.831], [9.434, 0.937, 20.899], [5.568, 2.741, 22.642], [6.984, 0.983, 23.123], [2.847, 9.734, 22.83], [0.049, 9.713, 20.509], [5.61, 0.984, 24.59], [8.026, 0.956, 19.444], [5.309, 9.734, 20.505], [8.421, 7.976, 24.651], [9.485, 4.505, 20.492], [8.096, 2.735, 22.837], [3.17, 7.987, 24.648], [9.349, 2.468, 18.902], [4.318, 2.734, 24.228], [3.994, 6.271, 18.877], [1.731, 0.983, 23.124], [1.39, 9.846, 18.925], [3.17, 0.981, 24.649], [1.429, 6.206, 18.997], [0.319, 9.734, 22.638], [5.611, 7.983, 24.594], [7.937, 8.053, 19.062], [8.157, 4.398, 18.966], [3.17, 4.486, 24.658], [4.319, 6.234, 24.227], [0.032, 6.322, 20.523], [5.57, 9.729, 22.635], [3.928, 9.737, 18.946], [1.559, 2.745, 19.21], [6.786, 5.982, 18.947], [0.326, 6.228, 22.644], [2.3, 4.16, 17.134], [0.361, 0.978, 24.597], [8.093, 9.73, 22.841], [7.363, 5.819, 16.289], [2.51, 9.917, 14.051], [6.665, 9.881, 19.043], [9.424, 8.021, 20.75], [8.977, 4.477, 17.093], [1.158, 1.099, 12.964], [7.265, 7.932, 17.191], [5.314, 6.042, 15.516], [4.267, 4.765, 14.15], [8.605, 7.543, 11.834], [6.436, 8.225, 12.372], [4.213, 2.96, 15.663], [0.583, 2.491, 9.613], [5.06, 3.805, 11.082], [9.182, 9.792, 18.882], [9.641, 5.439, 12.374], [0.364, 5.69, 14.44], [8.628, 2.638, 14.343], [5.436, 1.504, 13.511], [5.044, 7.883, 16.683], [7.214, 0.056, 12.818], [0.276, 2.614, 17.089], [1.314, 9.945, 16.321], [0.285, 5.979, 16.883]]}, "structure_after_r2SCAN": {"cell_angstrom": [10.5, 10.5, 30.0], "elements": "Si O Si O O Si Si O Si O O O O Si O Si O O O O Si O Si O O Si Si Si O O O O Si O O Si O O O Si O O O Si O Si O O O O O O O Si Si O O O O O O O Si Si Si O Si O O Si O O Hf Hf Hf Hf Hf O O O Hf Hf O Hf Hf O O O O O O Hf O O O O O O Hf Hf O Hf O O O O O O Hf O O O Hf O Hf O Hf Hf O O O O O Hf O Hf O O O O O Hf Hf O Hf Hf O O O O O O O O Na O O O O La O O La O La O Na O O Na O Na Na La O Na La La", "tags": "111100101001000000000101111000010101001010100010101100110001111111110011222122222111221121121212111112121112121222121121221212121221122121112122111111111111111111111111", "positions_angstrom": [[7.825, 5.121, 8.985], [5.881, 6.003, 11.905], [8.462, 0.632, 12.048], [4.803, 9.372, 14.178], [0.617, 8.298, 5.833], [5.634, 7.336, 8.514], [6.423, 4.499, 11.604], [6.863, 6.361, 8.963], [1.094, 7.302, 13.875], [8.092, 10.269, 7.909], [0.619, 5.64, 5.969], [5.064, 8.112, 9.81], [3.835, 1.949, 5.343], [0.667, 4.243, 6.799], [4.625, 6.351, 7.688], [8.202, 0.136, 6.315], [4.425, 3.103, 7.584], [7.179, 9.641, 5.503], [0.771, 4.534, 8.397], [8.822, 2.155, 8.544], [4.677, 1.736, 8.423], [7.672, 4.451, 10.47], [8.435, 2.931, 7.177], [2.531, 9.02, 9.679], [6.757, 3.868, 13.044], [2.344, 5.347, 11.081], [3.767, 2.865, 10.976], [1.352, 7.004, 6.429], [7.817, 1.752, 6.192], [5.42, 7.312, 5.341], [9.778, 3.491, 6.477], [9.238, 2.0, 12.376], [3.579, 0.453, 5.986], [4.483, 3.114, 18.09], [2.006, 3.444, 6.366], [3.566, 8.096, 10.461], [9.753, 10.49, 5.835], [1.272, 7.04, 8.062], [3.175, 6.541, 10.378], [5.799, 8.831, 5.908], [3.87, 8.667, 11.955], [2.869, 7.014, 5.88], [3.384, 2.231, 12.378], [7.788, 0.97, 8.958], [6.238, 1.427, 8.747], [0.658, 9.84, 6.331], [9.276, 5.876, 8.85], [2.009, 0.063, 5.776], [-0.072, 8.629, 10.103], [0.725, 9.852, 7.94], [8.067, 0.512, 10.445], [0.485, 8.078, 15.178], [3.978, 0.544, 7.564], [3.627, 3.347, 6.189], [3.394, 8.949, 13.526], [1.0, 0.576, 10.355], [5.976, 8.555, 7.501], [4.214, 4.76, 5.59], [7.401, 4.099, 7.7], [2.708, 5.18, 12.598], [0.743, 7.944, 12.433], [3.883, 1.739, 9.812], [9.927, 8.515, 11.66], [0.387, 5.996, 9.02], [3.813, 3.048, 16.541], [2.573, 3.872, 10.39], [1.049, 9.716, 9.54], [2.762, 7.489, 13.989], [4.566, 9.791, 5.425], [4.319, 6.324, 6.085], [9.68, 10.004, 12.275], [0.783, 5.765, 10.588], [7.456, 4.783, 22.606], [10.043, 3.03, 23.705], [4.793, 10.032, 23.698], [3.183, 4.844, 18.797], [10.045, 10.03, 23.702], [8.896, 1.284, 24.13], [6.047, 6.531, 22.122], [3.325, 6.532, 22.317], [2.209, 4.783, 22.609], [5.868, 6.5, 19.944], [7.211, 4.733, 20.449], [0.55, 3.006, 20.044], [10.042, 6.529, 23.704], [6.087, 4.786, 24.081], [1.911, 8.286, 20.411], [1.947, 4.837, 20.475], [0.836, 8.285, 24.071], [0.414, 1.368, 14.949], [4.701, 1.389, 20.126], [2.209, 8.283, 22.601], [4.691, 8.264, 20.197], [8.895, 4.783, 24.133], [4.681, 4.724, 20.142], [0.836, 4.778, 24.079], [7.187, 8.25, 20.31], [1.943, 1.248, 20.461], [3.196, 8.272, 18.74], [3.191, 1.243, 18.794], [3.089, 8.441, 16.729], [7.458, 8.278, 22.603], [7.266, 2.981, 18.46], [3.322, 3.035, 22.321], [7.2, 1.328, 20.498], [3.004, 1.616, 16.675], [9.764, 6.737, 18.283], [0.798, 3.025, 22.123], [5.91, 3.078, 19.975], [8.577, 6.529, 22.311], [9.886, 1.22, 20.38], [6.043, 3.041, 22.122], [7.459, 1.283, 22.603], [3.322, 10.034, 22.31], [0.501, 10.008, 20.022], [6.085, 1.284, 24.07], [8.492, 1.252, 18.921], [5.783, 10.028, 20.001], [8.896, 8.276, 24.13], [9.944, 4.797, 19.998], [8.572, 3.035, 22.316], [3.646, 8.287, 24.128], [9.782, 2.784, 18.416], [4.793, 3.034, 23.707], [4.434, 6.562, 18.373], [2.207, 1.283, 22.603], [1.871, 10.116, 18.493], [3.646, 1.281, 24.129], [1.87, 6.476, 18.493], [0.795, 10.034, 22.117], [6.087, 8.283, 24.074], [8.398, 8.346, 18.545], [8.526, 4.692, 18.528], [3.645, 4.786, 24.138], [4.794, 6.533, 23.707], [0.484, 6.607, 20.023], [6.045, 10.029, 22.114], [4.421, 10.022, 18.425], [1.986, 3.052, 18.67], [7.199, 6.318, 18.421], [0.802, 6.528, 22.124], [2.848, 4.416, 16.584], [0.836, 1.278, 24.077], [8.569, 10.03, 22.321], [7.738, 6.264, 15.818], [2.284, 10.06, 13.778], [7.129, 10.176, 18.523], [9.88, 8.329, 20.219], [9.196, 4.715, 16.604], [1.082, 1.329, 12.804], [7.725, 8.317, 16.688], [5.898, 6.929, 14.653], [4.59, 5.143, 13.983], [8.649, 7.584, 11.898], [6.48, 8.181, 12.653], [4.799, 3.155, 15.293], [0.61, 2.526, 9.503], [5.178, 3.674, 10.923], [9.687, 10.096, 18.307], [9.524, 5.443, 12.22], [0.5, 5.82, 14.065], [8.445, 2.832, 14.346], [5.308, 1.485, 13.567], [5.459, 8.562, 16.334], [7.175, 0.124, 12.861], [0.686, 2.805, 16.636], [1.299, 10.105, 16.087], [0.602, 6.006, 16.454]]}, "run_times": ["melt and quench of 2 cells with the learned potential PET-MAD, 64 runs (168 atoms): 3,001 to 10,819 s each on 4 vCPUs (AMD EPYC, Intel Xeon).", "r²SCAN relaxation, 126 runs (168 atoms): 140 to 1,086 s each on 16 vCPUs (AMD EPYC, Intel Xeon).", "HSE06 single point, 4 runs (168 atoms): 629 to 934 s each on 16 vCPUs (AMD EPYC, Intel Xeon)."]}